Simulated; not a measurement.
{"formula": "LaCu5P3", "space_group": "Cmcm", "property": "electric field gradients and quadrupole couplings", "method": {"name": "r²SCAN", "program": "dft", "known_error": "In our tests on 74 crystals, 83 quadrupole couplings of various elements lay typically 10% from the measured ones, and within 25% four times in five, though small ones can be far off."}, "notes": ["The gradients are for atoms at rest. Vzz is the tensor's principal value of largest size. A coupling is the size of eQVzz/h, for the isotope's tabulated quadrupole moment Q (Stone, IAEA, INDC(NDS)-0833, 2021). A site's number counts its element's sites in the structure's order."], "caution": "Some of these results are doubtful; see the notes after them.", "structure": {"cell": {"a": 3.835, "b": 12.182, "c": 11.501}, "sites": [["La", "4c", 0, 0.1659, 0.25], ["Cu", "4a", 0, 0, 0], ["Cu", "8f", 0, 0.1909, 0.5608], ["Cu", "8f", 0, 0.4438, 0.1437], ["P", "4c", 0, 0.8841, 0.25], ["P", "8f", 0, 0.3783, 0.5524]], "relaxed_in": "r²SCAN", "starting_structure": "a calculated one from the Alexandria database"}, "values": {"sites": {"La": {"Vzz_1e21_V_per_m2": 4.6, "asymmetry": 0.32, "isotope": "139La", "quadrupole_coupling_size_MHz": 22.9, "highest_NQR_line_MHz": 4.85}, "Cu1": {"Vzz_1e21_V_per_m2": -2.55, "asymmetry": 0.85, "Vzz_axis": "towards a neighbouring Cu", "isotope": "63Cu", "quadrupole_coupling_size_MHz": 13.5, "highest_NQR_line_MHz": 7.53}, "Cu2": {"Vzz_1e21_V_per_m2": -1.72, "asymmetry": 0.31, "Vzz_axis": "towards a neighbouring P", "isotope": "63Cu", "quadrupole_coupling_size_MHz": 9.17, "highest_NQR_line_MHz": 4.66}, "Cu3": {"Vzz_1e21_V_per_m2": 0.84, "asymmetry": 0.79, "Vzz_axis": "at 53° to its shortest bond (to P)", "isotope": "63Cu", "quadrupole_coupling_size_MHz": 4.45, "highest_NQR_line_MHz": 2.45}, "P1": {"Vzz_1e21_V_per_m2": 1.77, "asymmetry": 0.68}, "P2": {"Vzz_1e21_V_per_m2": -1.55, "asymmetry": 0.01}}}, "ground_state": {"method": "r²SCAN", "program": "dft", "energy_above_hull_meV_per_atom": 2, "magnetic_order": "none"}, "notes_on_the_results": {"notes": ["By Löwdin's projections, Cu1's d orbitals hold 9.75 electrons, and dxy + dx²−y² − (dxz + dyz)/2 − dz² is 0.00, with z along the axis of Vzz; Cu2's d orbitals hold 9.72 electrons, and dxy + dx²−y² − (dxz + dyz)/2 − dz² is +0.02, with z along the axis of Vzz; Cu3's d orbitals hold 9.73 electrons, and dxy + dx²−y² − (dxz + dyz)/2 − dz² is −0.03, with z along the axis of Vzz. These counts move charge from anions to cations, so they compare only between sites with like neighbours, and to about 0.03 electron. A positive imbalance makes Vzz more positive, but uneven p orbitals, which aren't counted, often outweigh it.", "At La, P1 and P2, a coarser mesh of k-points may change the gradient by up to a quarter, or by 0.04 × 10²¹ V/m² where it is small.", "Where the asymmetry is near 1, Vzz's sign and axis say little."]}, "run_times": {"this_property": ["r²SCAN single point with electric field gradients, 2 runs (18 atoms): 18 s (324 k-points) and 28 s (800 k-points) on 16 vCPUs (AMD EPYC).", "r²SCAN single point (18 atoms, 324 k-points): 26 s on 16 vCPUs (AMD EPYC).", "Together these used 19 vCPU-minutes."]}}